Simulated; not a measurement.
{"formula": "Rb8I4Br3Cl", "space_group": "R-3m", "property": "orbital make-up of the electronic states", "method": {"name": "r²SCAN+rVV10, with Löwdin's projections of the states", "program": "our DFT code", "known_error": "In our tests on 61 crystals, our DFT code and VASP agreed within 0.05 eV on a centre and 1 point on a share nine times in ten, but another choice of orbitals often changes a share by 10 to 60% of itself, and typically moves a centre by 0.1 eV, or by 0.3 for an early metal's d and 0.7 for a metal's p."}, "notes": ["Our DFT code projects the states on free atoms' orbitals, made orthogonal by Löwdin's method, and our own script averages over energy, so counts and shares are approximate.", "A shell's centre is the mean energy of the middle 80% of its filled states, over all its element's atoms, and its marks are the means around their 10% and 90% points. Its count includes its share of the bonds, so a formally empty shell has one too.", "Energies are from the valence-band top, and states are counted down to −17 eV. A shell may have gaps between its marks, so its centre is a mean and needn't be a level. Weight in a distant band can pull a mark far out, and the centre too.", "The shares of the highest filled and the lowest empty state are means over any states that are degenerate with them. Those within 0.3 eV can differ, since a flatter band nearby can outweigh that state.", "These states are calculated without spin–orbit coupling, which would split Br 4p, I 5p and Rb 4p.", "The remaining notes are on the crystal's structure and ground state.", "The gap of a halide in r²SCAN+rVV10 is typically 25 to 35% too narrow, by our tests.", "With spin–orbit coupling a gap in r²SCAN+rVV10 is usually too narrow, so it needn't be nearer the real one than the gap without."], "caution": "Some of these results are doubtful; see the notes after them.", "structure": {"cell": {"a": 9.938, "c": 24.418}, "sites": [["Rb", "6c", 0, 0, 0.2439], ["Rb", "18h", 0.1639, 0.8361, 0.5761], ["I", "3a", 0, 0, 0], ["I", "9e", 0.5, 0, 0], ["Br", "9d", 0.5, 0, 0.5], ["Cl", "3b", 0, 0, 0.5]], "relaxed_in": "r²SCAN+rVV10", "starting_structure": "a calculated one from the Alexandria database"}, "values": {"filled_shells": {"Rb 4p": {"electrons_per_atom": 6.0, "centre_eV": -9.38, "lower_mark_eV": -9.5, "upper_mark_eV": -9.2}, "I 5p": {"electrons_per_atom": 5.7, "centre_eV": -0.43, "lower_mark_eV": -0.8, "upper_mark_eV": -0.1}, "Br 4p": {"electrons_per_atom": 5.8, "centre_eV": -1.09, "lower_mark_eV": -1.3, "upper_mark_eV": -0.8}, "Cl 3p": {"electrons_per_atom": 5.8, "centre_eV": -1.38, "lower_mark_eV": -1.5, "upper_mark_eV": -1.1}}, "shares_within_0.3_eV_of_the_valence_band_top_percent": {"I 5p": 96, "Br 4p": 2, "the rest": 2}, "shares_within_0.3_eV_of_the_conduction_band_bottom_percent": {"I 5p": 1, "Br 4p": 1, "the rest": 98}, "shares_of_the_highest_filled_state_percent": {"I 5p": 96, "Br 4p": 2, "Cl 3p": 1, "the rest": 1}, "shares_of_the_lowest_empty_state_percent": {"the rest": 100}}, "ground_state": {"method": "r²SCAN+rVV10", "program": "our DFT code", "energy_above_hull_meV_per_atom": 10, "magnetic_order": "none"}, "notes_on_the_results": {"notes": ["The highest energy at which Rb 4p holds most of the states is −9.17 eV, and the next band begins 7.60 eV above that.", "The rest of the states lies in shells that aren't named, such as most elements' outer s, or in no orbital, as between the atoms. At the conduction-band bottom it is so large that the named shells are a poor description. Most metals' empty p shells aren't projected on, so their neighbours' counts and shares take in part of that weight."]}, "run_times": {"this_property": ["Our DFT code, r²SCAN+rVV10 single point with density of states (16 atoms, 3×3×3 k-mesh, 7×7×7 k-mesh for the density of states): 61 s on 16 vCPUs (Intel Xeon)."]}}